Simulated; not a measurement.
{"formula": "LaCrO3", "space_group": "Pnma", "property": "Bader charges", "method": {"name": "r²SCAN+U (U = 1 eV on Cr), with Bader's analysis of the density", "program": "our DFT code", "known_error": "In our tests on over 100 crystals, our DFT code's and VASP's mean charges of an element differed by 0.01 e in the median, and by about 0.3 e at most, in perchlorates, where our DFT code's match a calculation with all the electrons."}, "notes": ["A Bader charge is not an oxidation state: in a salt it's usually smaller, and in an alloy it also counts how the atoms share the space.", "Our own script averages the atoms' charges, and gives any maximum of the density on a bond between two like atoms of a non-metal or metalloid to those atoms.", "The remaining notes are on the crystal's structure and ground state.", "In our tests on oxides, the gap in r²SCAN with a U missed measured ones by 0.5 eV on average, and was about as often too wide as too narrow.", "r²SCAN+U can choose the wrong magnetic order, or give one to a crystal that really has none."], "values": {"mean_charges_e": {"La": 2.14, "Cr": 1.86, "O": -1.33}, "mean_basin_volumes_Å3": {"La": 17.2, "Cr": 7.3, "O": 11.5}}, "structure": {"cell": {"a": 5.498, "b": 7.775, "c": 5.518}, "sites": [["La", "4c", 0.024, 0.25, 0.4949], ["Cr", "4a", 0, 0, 0], ["O", "4c", 0.4903, 0.25, 0.5688], ["O", "8d", 0.2222, 0.5367, 0.7225]], "relaxed_in": "r²SCAN+U (U = 1 eV on Cr)", "starting_structure": "a measured one from the Crystallography Open Database"}, "ground_state": {"method": "r²SCAN+U", "program": "our DFT code", "energy_above_hull_meV_per_atom": 0, "magnetic_order": "antiferromagnetic"}, "run_times": {"this_property": ["Our DFT code, r²SCAN+U single point with Bader charges (20 atoms, 150 k-points, spin-polarised): 35 s on 16 vCPUs (Intel Xeon)."]}}